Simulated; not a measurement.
{"formula": "Tb3Cu3Sb4", "space_group": "I-43d", "property": "point defect", "of": {"defect": "Cu on Tb's site"}, "method": {"name": "HSE06 supercell at one k-point, with the atoms held where r²SCAN left them after a search in PBEsol, and corrected for its size", "program": "VASP 6.6.1, with our DFT code for the band gap and the permittivities, and pydefect 0.10.1 for the correction"}, "notes": ["Charges from 0 to −4 were calculated, in a supercell of 60 atoms whose images lie 9.6 Å apart. There, at one mean-value k-point, away from Γ, VASP relaxed 17 defect structures with PBEsol, and then, with r²SCAN, the best at each charge that the defect held. A relaxation stops, often at its first step in the second functional, once it is predicted to gain under 4 meV more in the first or 8 meV in the second, and that gain is counted. One that runs out of steps may have up to 50 meV left. The size correction (after Kumagai and Oba) uses a static permittivity of 27, from our DFT code's perturbation theory with r²SCAN. That functional gives this crystal a direct gap of only 0.46 eV, so the permittivity is a rough one, from a coarse k-mesh that avoids the points of high symmetry.", "Each charge's spin was chosen at a k-point that splits degenerate levels, and in PBEsol unless another came close there, so a higher one may be the true one. Only the nearest neighbours are listed, so longer bonds may be left out.", "A shallow level's depth isn't the hybrid's own, since the model takes its mass and permittivity from the study in r²SCAN.", "The remaining notes are on the crystal's structure and ground state.", "Tb is calculated as trivalent, with its 4f electrons held in the core, so their moment and levels are left out. Its PAW file is pslibrary's, regenerated with an added f projector that was set by agreement with VASP.", "With spin–orbit coupling a gap in r²SCAN is usually too narrow, so it needn't be nearer the real one than the gap without.", "The ground state's values with spin–orbit coupling are our DFT code's without it, plus the changes that VASP finds in r²SCAN, since our DFT code can't add it with our PAW files that hold 4f electrons in the core."], "caution": "Some of these results are doubtful; see the notes after them.", "values": {"host_band_gap_eV": 0.58, "stable_charges": [0, -1, -2], "further_charges_may_be_stable": true, "transition_levels": [{"charges": "0/-1", "above_valence_band_eV": 0.01, "below_conduction_band_eV": 0.56, "kind": "shallow acceptor"}, {"charges": "-1/-2", "above_valence_band_eV": 0.05, "below_conduction_band_eV": 0.52, "kind": "shallow acceptor"}]}, "structure": {"cell": {"a": 9.564}, "sites": [["Tb", "12a", 0.375, 0, 0.25], ["Cu", "12b", 0.875, 0, 0.25], ["Sb", "16c", 0.0787, 0.0787, 0.0787]], "relaxed_in": "r²SCAN", "starting_structure": "a calculated one from the Materials Project"}, "ground_state": {"method": "r²SCAN", "program": "our DFT code", "energy_above_hull_meV_per_atom": 0, "magnetic_order_without_4f_moments": "none"}, "notes_on_the_results": {"notes": ["VASP then ran HSE06 on two of the defect's structures and on the perfect cell, with the atoms held. Those are the states that were stable in r²SCAN or might become so, with any other spin that lay lowest in PBEsol but that neither of the two could hold, and the hybrid hasn't tested any other charge. The valence-band top is the perfect cell's highest level, moved by r²SCAN's step from its k-point to the true top, and the gap of 0.6 eV is HSE06's by our DFT code. These values leave out spin–orbit coupling, which narrows the ground state's gap by 0.10 eV. The 4f electrons of Tb are held in the core, so any band edge, level or trapping that they would bring is left out.", "As the Fermi level rises through the gap, the defect's charge goes from 0 to −1, then −2. (0/−1) is shallow: no deeper state of its hole was found, and a hydrogen-like model with a calculated band mass of 0.72 free-electron masses binds it by roughly 0.013 eV. (−1/−2) is shallow: no deeper state of its hole was found, and a hydrogen-like model with a calculated band mass of 0.72 free-electron masses binds it by roughly 0.053 eV. No positive state was found to be stable in the gap.", "Counting from the valence-band top, the study from r²SCAN's energies, in the same gap, has (0/−1) shallow, about 0.013 eV from the valence-band top by a hydrogen-like model; (−1/−2) shallow, about 0.053 eV from the valence-band top by a hydrogen-like model.", "At a charge of −2, it has 4 Sb at 2.48 to 3.35 Å and 3 Cu at 2.55 to 2.98 Å, where Tb had 4 Cu at 2.93 Å and 8 Sb at 3.26 to 3.36 Å (of which 1 Cu is now 4.34 Å away and 4 Sb are now 4.01 to 4.71 Å away), and lies 1.5 Å off the site.", "In HSE06 some of the charge is in a band at a charge of −1, so that state is left out.", "Where Cu has a partly filled d or f shell, its levels are less sure, since its structures and spins come from semilocal functionals, and a hybrid too can misplace such a shell. No run was made at a positive charge, since the search stops where PBEsol shows no level of the defect's own for more holes, so such a state isn't ruled out.", "These further numbers aren't settled. A state at a charge of −1 isn't counted, since some of the charge is in a band. If it is counted, then by HSE06's own states, at −1 and −2, (−1/−2) lies 0.21 eV above the valence-band top. The energy of so spread a hole depends on the cell. At its one k-point, the perfect crystal's highest filled level lies 0.14 eV below the valence-band top, and the hole gains up to 0.10 eV by exchange with itself.", "The remaining notes are on the crystal's structure and ground state.", "The ground state's band edges weren't searched for again with spin–orbit coupling, so its gap with that may be too wide.", "Without spin–orbit coupling, a narrow gap in r²SCAN of a compound of Sb, Te, Hg or Tl can be too wide as well as too narrow."], "on_the_method": {"known_error": "This sort of defect wasn't checked systematically, but donors' levels deeper than 0.1 eV were 0.3 eV from measured ones on average, and anion vacancies' 0.5 eV."}}, "run_times": {"this_property": ["Our DFT code, r²SCAN single point (20 atoms, 3×3×3 k-mesh): 27 s on 4 vCPUs (Intel Xeon).", "Our DFT code, HSE06 single point with band energies (20 atoms, 32 k-points, bands at 1 k-point): 5.8 min on 16 vCPUs (Intel Xeon).", "Our DFT code, r²SCAN single point with band energies (20 atoms, 4×4×4 k-mesh, bands at 4 k-points): 62 s on 4 vCPUs (Intel Xeon).", "Our DFT code, r²SCAN DFPT permittivity and Born charges with their ground state (20 atoms, 3×3×3 k-mesh): 4.4 min on 16 vCPUs (AMD EPYC).", "Our DFT code, r²SCAN DFPT Γ-point phonons with their ground state (20 atoms, 3×3×3 k-mesh): 13 min on 16 vCPUs (AMD EPYC).", "pydefect, finite-size charge corrections, 17 runs: 2 to 3 s each on 4 vCPUs, summing to 36 s.", "Its runs, timed or not, include those on the perfect crystal, and the semilocal search for the defect's structures."]}}